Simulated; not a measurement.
{"formula": "IrSiTe", "space_group": "P2_1/c", "property": "orbital make-up of the electronic states", "method": {"name": "r²SCAN, with Löwdin's projections of the states", "program": "our DFT code", "known_error": "In our tests on 61 crystals, our DFT code and VASP agreed within 0.05 eV on a centre and 1 point on a share nine times in ten, but another choice of orbitals often changes a share by 10 to 60% of itself, and typically moves a centre by 0.1 eV, or by 0.3 for an early metal's d and 0.7 for a metal's p."}, "notes": ["Our DFT code projects the states on free atoms' orbitals, made orthogonal by Löwdin's method, and our own script averages over energy, so counts and shares are approximate.", "A shell's centre is the mean energy of the middle 80% of its filled states, over all its element's atoms, and its marks are the means around their 10% and 90% points. Its count includes its share of the bonds, so a formally empty shell has one too.", "Energies are from the valence-band top, and states are counted down to −12 eV, or −17 for Si 3p, Te 5s and Te 5p. A shell may have gaps between its marks, so its centre is a mean and needn't be a level. Weight in a distant band can pull a mark far out, and the centre too.", "The shares of the highest filled and the lowest empty state are means over any states that are degenerate with them. Those within 0.3 eV can differ, since a flatter band nearby can outweigh that state.", "The rest of the states lies in shells that aren't named, such as most elements' outer s, or in no orbital, as between the atoms. Most metals' empty p shells aren't projected on, so their neighbours' counts and shares take in part of that weight.", "These states are calculated without spin–orbit coupling, which would split Ir 5d and Te 5p."], "caution": "The crystal's structure or ground state is in some doubt; see the notes after the results.", "values": {"filled_shells": {"Ir 5d": {"electrons_per_atom": 8.1, "centre_eV": -3.1, "lower_mark_eV": -5.7, "upper_mark_eV": -1.3}, "Si 3p": {"electrons_per_atom": 2.6, "centre_eV": -3.47, "lower_mark_eV": -8.0, "upper_mark_eV": -0.8}, "Te 5s": {"electrons_per_atom": 1.8, "centre_eV": -11.75, "lower_mark_eV": -13.1, "upper_mark_eV": -6.1}, "Te 5p": {"electrons_per_atom": 4.0, "centre_eV": -3.61, "lower_mark_eV": -6.9, "upper_mark_eV": -0.8}}, "shares_within_0.3_eV_of_the_valence_band_top_percent": {"Te 5p": 44, "Si 3p": 32, "Ir 5d": 16, "Te 5s": 1, "the rest": 8}, "shares_within_0.3_eV_of_the_conduction_band_bottom_percent": {"Ir 5d": 44, "Te 5p": 22, "Si 3p": 14, "Te 5s": 6, "the rest": 14}, "shares_of_the_highest_filled_state_percent": {"Te 5p": 43, "Si 3p": 32, "Ir 5d": 18, "Te 5s": 1, "the rest": 7}, "shares_of_the_lowest_empty_state_percent": {"Ir 5d": 39, "Te 5p": 37, "Si 3p": 7, "Te 5s": 1, "the rest": 16}}, "structure": {"cell": {"a": 6.358, "b": 6.289, "c": 6.363, "beta": 113.54}, "sites": [["Ir", "4e", 0.2108, 0.016, 0.2058], ["Si", "4e", 0.143, 0.1477, 0.8328], ["Te", "4e", 0.3405, 0.6191, 0.1417]], "relaxed_in": "r²SCAN", "starting_structure": "a calculated one from the Alexandria database"}, "ground_state": {"method": "r²SCAN", "program": "our DFT code", "energy_above_hull_meV_per_atom": 0, "magnetic_order": "none"}, "notes_on_the_results": {"notes": ["The remaining notes are on the crystal's structure and ground state.", "Without spin–orbit coupling, a narrow gap in r²SCAN of a compound of Sb, Te, Hg or Tl can be too wide as well as too narrow."]}, "run_times": {"this_property": ["Our DFT code, r²SCAN single point with density of states (12 atoms, 100 k-points, 900-point k-mesh for the density of states): 35 s on 16 vCPUs (AMD EPYC)."]}}